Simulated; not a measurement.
{"step": "Mo((CH3)3CNH)(NH2)* → Mo((CH3)3CNH)(NH)* + H*", "face": "β-Mo₂N(001)", "about": "Part of a network of reactions for the thermal atomic layer deposition of Mo2N on itself. The slab was cut from the crystal at rev-vdW-DF2's lattice (a = 4.244, c = 7.987 Å), and is 10.3 Å thick, with its lowest 67% of atoms held and Mo and N outermost. In rev-vdW-DF2 it had the lowest surface energy of 12 endings with the film's own formula, of 8 low-index faces that aren't polar, each in its smallest cell. In rev-vdW-DF2's tests of this slab with Cl, CO and an adatom, a finer k-mesh than the energies' moved an energy of adsorption by up to 0.03 eV (1.3%), a wider cell (where the site was the same) by 0.01 eV (0.4%), and more held layers by 0.01 eV (0.6%), where the percentages are of those energies' mean size. In rev-vdW-DF2 3.5% of the bulk crystal's phonon modes are imaginary, down to 125i cm⁻¹, so it may distort, though this slab didn't. By that functional's static energies this ending would take up more N wherever the film is stable, so a lone fragment here binds to a face that would probably be partly covered. Vibrations are taken on a rigid slab, so by the reduced mass the stretch of a bond to one of its N, other than H's, can be a quarter or more too low. The film is taken to be this form of the crystal, though it may grow in another, or be amorphous.", "method": "Plane-wave PAW DFT in our DFT code. rev-vdW-DF2 made the structures and vibrations, from starts that learned potentials proposed, and r²SCAN+rVV10, optB88-vdW and RPBE are single points on those structures. optB88-vdW is close kin to rev-vdW-DF2, so their agreement shows little, and RPBE has no dispersion, so it binds large fragments too weakly. A star marks what is adsorbed. Each fragment is alone in its cell on a clean face, where a film that grows is crowded and rough. Energies are electronic, with no zero-point energy unless they say so. The slab is Mo72N36, with its lowest 72 atoms held, in a cell of 1.08 nm² by 30 Å, with a dipole correction. Its k-mesh is 2×2 shifted for structures and 3×3 shifted for energies, which are extrapolated from a Gaussian smearing of 0.2 eV. Each energy had a search for lower electronic states. rev-vdW-DF2's also tested for a magnet, and the other methods have spin only where it found one. Wavenumbers are with the slab held still, so by the reduced mass the stretch of a bond to one of its atoms is too low, by up to about half where that atom is much the lighter. Reactants and products are each at their lowest found, and apart, from runs that aren't among those timed here. Atoms count as bonded within 1.22 times the sum of their covalent radii plus 0.1 Å, and hollows of different stacking aren't told apart.", "search": "The learned potential PET-MAD began 18 scans and 40 guesses with the bonds half made, and refined the lowest, which it also tried at 24 other places. Another learned potential climbed from 32 copies of the lowest tops. DFT tried 2 of the lowest paths, and a lower one may exist. Moves between sites and conformers are taken to be faster than the step. One calculator jumped between all these structures, which is the likely cause of any warning on its trajectory's energy.", "known_errors": ["Against 15 barriers of small molecules on Ru, Rh, Ir and NiAl, derived from measurements (three are those of functionals that match molecular beams, one of them RPBE), the mean absolute error was 0.41 eV (46% of the mean size) in rev-vdW-DF2, 0.50 (55%) in r²SCAN+rVV10, 0.35 (39%) in optB88-vdW and 0.16 (18%) in RPBE. On average rev-vdW-DF2 put the 7 from the gas 0.56 eV (77%) too low, the 5 splittings on the surface 0.29 eV (31%) too low and the 3 recombinations 0.28 eV (22%) too high. In rev-vdW-DF2, 29 differences between them of over 0.2 eV (0.87 on average) were 58% off, and 86% had the right sign. So rev-vdW-DF2 missed our pass mark (0.2 eV and 25%, with differences under 50% off and 85% right in sign). RPBE met it. Trends between faces are barely tested. No measured case had a halogen, a precursor or a large ligand, or was on Mo or a silicide.", "In all 26 whole reactions that were checked against tabulated enthalpies (of metal halides, carbonyls and RuO₄), all four methods put the way from the gaseous precursor to the film too far uphill, by a mean 1.6 to 1.9 eV a molecule (47% to 57% of the mean size). Their spread doesn't show this error, and how it's shared among the steps is unknown.", "A random 162 steps were searched again on PET-MAD alone, about three times as hard and from another seed. In rev-vdW-DF2 its top was over 0.1 eV lower (about 14% of a typical barrier) in 24, and that much higher in 11. Only 10 of the lower ones were converged saddles that lead to the products, and those were at most 0.5 eV lower.", "As a test of the program alone, VASP made r²SCAN+rVV10 single points on the same structures for 1099 steps of smaller fragments without spin. Its barriers differed from our DFT code's by a mean 0.004 eV (0.6% of their mean size), and by at most 0.03."], "outcome": "The top is a saddle that was converged on DFT's forces, with a negative curvature along its mode. DFT relaxations from its two sides gave the structures before and after it. Those could stop at 0.05 eV/Å, so either may be a shelf and no true minimum.", "top_above_the_reactants_eV": {"rev-vdW-DF2": 1.17, "r²SCAN+rVV10": 1.24, "optB88-vdW": 1.3, "RPBE": 1.3, "range": "0.13 eV, 10% of their mean size (0.13 eV without RPBE)"}, "reaction_energy_eV": {"rev-vdW-DF2": -0.09, "r²SCAN+rVV10": -0.06, "optB88-vdW": 0.04, "RPBE": 0.05, "range": "0.14 eV, of values near zero (0.13 eV without RPBE)", "signs": "differ"}, "rates": {"about": "By transition-state theory, at kT/h over the highest in free energy of the top and the two sides, with no tunnelling, diffusion or count of equivalent paths. Where two fragments meet, a constant is per site, and is to be multiplied by both coverages. The adsorbate's atoms vibrate harmonically on a rigid slab, with imaginary modes and those under 50 cm⁻¹ raised to that, which understates the entropy of what is loosely bound.", "°C": [200, 300, 400], "forward": {"rev-vdW-DF2_zero_point_change_to_the_top_eV": -0.21, "rev-vdW-DF2_prefactor_over_the_top_at_300_°C_per_s": "1.4e+13", "log10_rate_constant_per_s": {"rev-vdW-DF2": [2.8, 4.6, 6.0], "r²SCAN+rVV10": [2.0, 4.0, 5.5], "optB88-vdW": [1.4, 3.6, 5.0], "RPBE": [1.4, 3.5, 5.0], "range": [1.4, 1.1, 1.0], "range_without_RPBE": [1.4, 1.0, 1.0]}}, "backward": {"rev-vdW-DF2_zero_point_change_to_the_top_eV": 0.01, "rev-vdW-DF2_prefactor_over_the_top_at_300_°C_per_s": "7.9e+12", "log10_rate_constant_per_s": {"rev-vdW-DF2": [-0.7, 1.7, 3.3], "r²SCAN+rVV10": [-1.2, 1.3, 3.0], "optB88-vdW": [-0.7, 1.7, 3.4], "RPBE": [-0.6, 1.8, 3.5], "range": [0.6, 0.5, 0.5], "range_without_RPBE": [0.5, 0.4, 0.4]}}}, "in_rev-vdW-DF2": {"apart": {"Mo((CH3)3CNH)(NH2)*": "Mo to 4 Mo; N to 1 Mo (×2)", "Mo((CH3)3CNH)(NH)*": "Mo to 4 Mo; N to 1 Mo (×2)", "H*": "H to 4 Mo"}, "along_the_path": {"before": {"eV_against_the_top_on_the_structures_mesh": -1.12, "parting_N17–H18_Å": 1.03, "bonded": "Mo to 4 Mo; N to 1 Mo (×2)"}, "top": {"eV_against_the_top_on_the_structures_mesh": 0.0, "parting_N17–H18_Å": 1.44, "bonded": "Mo to 4 Mo; N to 1 Mo (×2); H to 1 Mo"}, "after": {"eV_against_the_top_on_the_structures_mesh": -1.22, "parting_N17–H18_Å": 2.96, "bonded": "Mo to 4 Mo; N to 1 Mo (×2); H to 4 Mo"}}, "at_the_top": {"bonds_to_the_slab_Å": {"Mo1–Mo(s)": [2.53, 2.72, 2.76, 2.85], "N15–Mo(s)": [2.21], "N17–Mo(s)": [2.12], "H18–Mo(s)": [1.93]}, "own_bonds_Å": {"C2–C6": 1.54, "C6–C7": 1.54, "C6–C11": 1.53, "Mo1–N15": 2.11, "C6–N15": 1.5, "Mo1–N17": 1.95}, "bader_charge_e": -0.6, "bader_charges_e": {"Mo1": 0.72, "C2": 0.02, "C6": 0.34, "C7": -0.0, "C11": -0.0, "N15": -1.14, "N17": -1.14}, "work_function_eV": {"clean": 4.15, "with_it": 3.29}, "d_band_centre_of_the_bonded_atoms_when_clean_eV": -0.3, "largest_move_of_a_slab_atom_Å": 0.18, "wavenumbers_cm-1": "1345i 57 60 74 100 134 162 186 211 238 252 262 285 337 373 385 399 457 506 524 565 622 642 678 753 876 892 912 929 968 993 1012 1151 1159 1199 1263 1307 1317 1345 1369 1400 1419 1433 1440 1448 1462 2768 2895 2930 2953 2965 2994 2996 2998 3012 3297 3381", "structure_Å": "Mo1 0.00 0.00 1.51; C2 2.36 1.78 4.21; H3 2.29 2.44 5.08; H4 3.42 1.70 3.91; H5 2.01 0.77 4.51; C6 1.51 2.31 3.04; C7 2.04 3.69 2.64; H8 3.03 3.61 2.17; H9 2.13 4.35 3.52; H10 1.31 4.21 1.97; C11 0.04 2.44 3.49; H12 -0.35 1.47 3.86; H13 -0.59 2.77 2.65; H14 -0.05 3.17 4.31; N15 1.60 1.31 1.93; H16 2.49 0.79 2.05; N17 -1.32 -1.41 1.82; H18 -2.57 -1.76 1.20; H19 -1.28 -2.22 2.44; Mo(s) -1.37 -1.57 -0.30; Mo(s) 1.65 1.49 -0.27; Mo(s) -1.25 1.38 -0.20; Mo(s) 1.54 -1.44 -0.21"}}, "doubts": ["Some of these results are doubtful; see the notes after them."], "notes_on_the_results": {"doubts": ["Mo((CH3)3CNH)(NH2)* had the program's warning on its electronic state: density in vacuum."]}, "run_times": ["a search for a fragment's poses with the learned potential PET-MAD (127 atoms): 1,132 s on 16 vCPUs (AMD EPYC).", "a search for a step's saddles with the learned potential PET-MAD (127 atoms): 1,019 s on 16 vCPUs (AMD EPYC).", "rev-vdW-DF2 search for a saddle and its ends in our DFT code, with the learned potential PET-MAD choosing the steps (127 atoms): 1,250 s on 16 vCPUs (Intel Xeon).", "rev-vdW-DF2 relaxation of a slab in our DFT code (108 atoms): 56 s on 16 vCPUs (AMD EPYC).", "rev-vdW-DF2 single point on a slab in our DFT code, with a search for lower electronic states, 3 runs (108 to 127 atoms): 44 to 733 s each on 16 vCPUs (AMD EPYC, Intel Xeon).", "r²SCAN+rVV10 single point on a slab in our DFT code, with a search for lower electronic states, 2 runs (108 to 127 atoms): 206 to 766 s each on 16 vCPUs (AMD EPYC, Intel Xeon).", "optB88-vdW single point on a slab in our DFT code, with a search for lower electronic states, 2 runs (108 to 127 atoms): 107 to 218 s each on 16 vCPUs (Intel Xeon).", "RPBE single point on a slab in our DFT code, with a search for lower electronic states, 2 runs (108 to 127 atoms): 61 to 81 s each on 16 vCPUs (AMD EPYC).", "searches for saddles and their ends with a learned potential, and not DFT (127 atoms): 15 s on one shared H100.", "rev-vdW-DF2 force constants of an adsorbate by finite differences in our DFT code, 4 runs (127 atoms): 701 to 1,335 s each on 16 vCPUs (AMD EPYC, Intel Xeon)."]}